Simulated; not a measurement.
{"molecule": "Ti(NEt2)4", "what": "How tetrakis(diethylamido)titanium ionises, takes up an electron and breaks into ions, in the gas", "formula": "C16H40N4Ti", "ligands": {"NEt2": "diethylamido"}, "about": "Each species is calculated as one molecule in vacuum, in its lowest form found. Molecules are chosen to fill series, and some have never been made.", "series": ["The ions of M(NEt2)4, in the gas", "The ions of TiX4, in the gas", "The ions of TiCl₄₋ₙ(NEt2)ₙ, in the gas", "The ions of Ti(NEt2)ₙ, in the gas", "Ions by the loss of NEt2 from M(NEt2)4, in the gas", "Ions by the loss of X from TiX4, in the gas", "Ions by the loss of NEt2 from Ti(NEt2)ₙ, in the gas"], "method": {"program": "PySCF 2.15.1, with density fitting. Our own code converges most of its orbitals, by direct minimisation, moves the atoms, and does some of its sums in a faster order.", "structures": "Relaxed in ωB97X-D3(BJ) and def2-TZVP (def2-SVP on C and H past 12 atoms), with core potentials beyond Kr, and with diffuse s and p functions for an anion. Differences of its forces gave the harmonic vibrations. Hirshfeld's charges and spins rest on spherical, spin-restricted Hartree–Fock atoms in their ground configurations, with fractional fillings.", "search": "A neutral's shapes, conformers and spins were searched with the learned potential OrbMol-v2, and then with DFT. Each ion was relaxed in its likely spins, first in def2-SVP, from the neutral's structure, from forms that the potential proposed and, with up to 8 atoms, from stretched and bent ones. It's the lowest form that any start reached, even if its bonds changed. Other isomers weren't searched for, and may lie lower.", "energies": "Differences of single points on those structures, with all electrons and scalar relativity (X2C), in x2c-TZVPPall with diffuse s, p and d functions (on H, x2c-TZVPall with a diffuse s). Each electronic state is the lowest found in ωB97X-D3(BJ), and the other methods start from it. Open shells are unrestricted, and so is a singlet where that was found to lower it. The main method is ωB97M-V, whose VV10 term is added after convergence, and B2GP-PLYP is a double hybrid. Each species has the spin that is lowest in ωB97M-V, unless all three other functionals put another lower. PBE0, and r²SCAN more so, tend to spread a hole or an extra electron too widely, which makes such ions too stable. An anion counts only if it holds its electron, in ωB97M-V and at its own structure, since the energy of one that doesn't depends on the basis.", "shared_terms": "Every method's value includes the same spin–orbit shift, from two-component X2C with Boettger's screening, in a split-valence basis, with 30% exact and 70% non-collinear Slater exchange, whose spin part is scaled where a transition metal's spin would otherwise change. In tests that scaling itself lowered a state by up to 0.14 eV (2% of an ionisation energy), and which states had it isn't recorded. The shift can also miss much of a degenerate level's lowering, which matters most in small radicals of heavy metals. Adiabatic values and thresholds are for 0 K, with the same unscaled zero-point energies. Vertical ones have none. An affinity is positive where the anion lies below the neutral.", "neutrals_whose_search_was_refined_in_PBE0-D3(BJ)_in_dft": ["Ti(NEt2)4", "Ti(NEt2)3", "NEt2"]}, "checks_against_measurements": ["On 24 measured vertical ionisation energies of transition metals' compounds (d⁰ and d¹⁰ halides and oxides, metallocenes and two carbonyls), ωB97M-V is off by a mean of 0.22 eV (2.3%), which passes the limit of 5% that was set beforehand, as do its trends. It had no case like this one, so this counts as unchecked.", "On 23 measured adiabatic ionisation energies of transition metals' compounds (small oxides, carbonyls, Cp compounds and three monofluorides), ωB97M-V is off by a mean of 0.22 eV (2.9%), which passes the limit of 5% that was set beforehand, as do its trends. It had no case like this one, so this counts as unchecked.", "On 36 measured adiabatic electron affinities of transition metals' compounds (mostly oxides and carbonyls, with only two halides), ωB97M-V is off by a mean of 0.20 eV (9.8%), which passes the limit of 12% that was set beforehand, as do its trends. It had no case like this one, so this counts as unchecked.", "On 14 measured vertical detachment energies (two thirds of them of metal halides' closed-shell anions), ωB97M-V is off by a mean of 0.13 eV (2.7%), but that is too few to judge. It gave no value for 1 more. Its mean signed error is -2.0%, and its largest is 0.22 eV. Its differences between related molecules are 17% off, and 5 of the 5 that are clearly not zero have the right sign. The other methods' mean errors are PBE0-D3(BJ) 11.1% on 14, r²SCAN-D4 15.0% on 14, B2GP-PLYP-D3(BJ) 5.4% on 14, CCSD(T) 1.2% on 14.", "On 16 measured thresholds of dissociative ionisation (of halomethanes, three hydrides and three carbonyls), ωB97M-V is off by a mean of 0.25 eV (2.1%), which passes the limit of 3% that was set beforehand, as do its trends. It had no case like this one, so this counts as unchecked.", "Vertical affinities and the other thresholds have no check of their own."], "check_of_the_search": "120 of these molecules, of up to 25 atoms, were drawn at random and calculated again from other starts, with twice the search. Of 63 main-group ones, 59 kept their ionisation energies and adiabatic affinity within 0.05 eV (about 0.5% of an ionisation energy), and in 1 a value changed by over 0.2 eV or only one search found the ion. Of 57 with a transition metal, 54 kept their ionisation energies and adiabatic affinity within 0.05 eV (about 0.5% of an ionisation energy), and in none a value changed by over 0.2 eV or only one search found the ion.", "check_in_a_second_code": "Psi4 1.11 repeated ωB97M-V's single points for 56 small molecules drawn at random, from its own first guess and with no search for the electronic state. Of 99 adiabatic ionisation energies and affinities, 88 agree within 0.02 eV (about 0.2% of an ionisation energy, or 1% of an affinity), and 9 differ by over 0.1 eV. In 8 of those Psi4's total energies are the higher, as they would be if it stopped in a higher state. The median difference is 0.3 meV. ", "doubts": ["For 53 smaller compounds of Ti(IV), ωB97M-V's adiabatic affinities were a median 0.24 eV (14%) above CCSD(T)'s, its covalent bond energies 0.31 eV (8%) below, and its thresholds of attachment 0.37 eV (15%) below. The double hybrid's medians were within about 0.1 eV."], "ionisation": {"vertical_ionisation_energy": {"eV": {"ωB97M-V": 7.18, "PBE0-D3(BJ)": 6.78, "r²SCAN-D4": 6.49, "B2GP-PLYP-D3(BJ)": 7.07}, "agreement": "They agree on its sign, and span 0.69 eV (10% of ωB97M-V's).", "of_which_eV": {"spin–orbit": 0.0}}, "adiabatic_ionisation_energy": {"eV": {"ωB97M-V": 6.64, "PBE0-D3(BJ)": 6.46, "r²SCAN-D4": 6.35, "B2GP-PLYP-D3(BJ)": 6.55}, "agreement": "They agree on its sign, and span 0.29 eV (4% of ωB97M-V's).", "of_which_eV": {"zero-point": 0.03, "spin–orbit": 0.0}}, "the_ion's_relaxation_from_the_neutral's_structure_in_ωB97M-V_eV": -0.58, "the_orbital_that_is_emptied_in_ωB97M-V": {"percent_on": {"N 2p": 73, "H 1s": 12, "C 2p": 7, "Ti 3d": 6}, "rms_radius_Å": 2.0, "without_that_electron_it_is_a": "doublet"}}, "attachment": {"adiabatic_electron_affinity": {"eV": {"ωB97M-V": 0.7, "PBE0-D3(BJ)": 0.5, "r²SCAN-D4": 0.3, "B2GP-PLYP-D3(BJ)": 0.24}, "agreement": "They agree on its sign, and span 0.46 eV (66% of ωB97M-V's).", "of_which_eV": {"zero-point": 0.16, "spin–orbit": 0.0}}, "anion's_vertical_detachment_energy": {"eV": {"ωB97M-V": 1.16, "PBE0-D3(BJ)": 0.95, "r²SCAN-D4": 0.64, "B2GP-PLYP-D3(BJ)": 0.66}, "agreement": "They agree on its sign, and span 0.52 eV (45% of ωB97M-V's).", "of_which_eV": {"spin–orbit": 0.0}}, "the_extra_electron's_orbital_in_the_relaxed_anion_in_ωB97M-V": {"percent_on": {"Ti 3d": 91}, "rms_radius_Å": 1.2, "without_that_electron_it_is_a": "singlet"}, "notes": ["At the neutral's structure, Ti(NEt2)4⁻ isn't bound in these calculations, so no vertical affinity is given."]}, "breaking": {"a_threshold_is": "The least energy that an electron has to bring, for two parts at rest in their lowest forms. An ion can appear later than that, since no barrier or rate of breaking is calculated, and attachment happens only at the molecule's resonances, which aren't calculated either. A negative threshold means that the step gives out energy. To break a bond into neutrals or an ion pair, an electron usually has to excite the molecule first, which can take several eV more than the energy given. Only the breaks that are listed were calculated, and another, such as one within a ligand or the loss of H2 or HX, may need less.", "breaks": [{"parts": [{"species": "Ti(NEt2)3", "name": "tris(diethylamido)titanium", "spins": {"Ti(NEt2)3": "doublet"}, "notes": ["Its ions weren't calculated here."]}, {"species": "NEt2", "name": "diethylaminyl radical", "spins": {"NEt2": "doublet", "NEt2⁺": "singlet", "NEt2⁻": "singlet"}, "in_ωB97M-V_eV": {"adiabatic ionisation energy, to NEt2⁺ (rearranged)": 5.09, "adiabatic electron affinity": 0.66}, "notes": ["NEt2⁺ has 1 stretched or broken C–H bond (1.97 Å) and 1 new N–H contact at a bonding distance (1.02 Å).", "In the search's def2-SVP, the lowest form with the neutral's bonds is a triplet 3.6 eV higher, which may not be a minimum."]}], "thresholds": [{"bond dissociation energy at 0 K": "Ti(NEt2)4 → Ti(NEt2)3 + NEt2", "eV": {"ωB97M-V": 3.19, "PBE0-D3(BJ)": 3.17, "r²SCAN-D4": 3.21, "B2GP-PLYP-D3(BJ)": 3.59}, "agreement": "They agree on its sign, and span 0.42 eV (13% of ωB97M-V's).", "of_which_eV": {"zero-point": -0.17, "spin–orbit": 0.0}}, {"dissociative ionisation": "e⁻ + Ti(NEt2)4 → Ti(NEt2)3 + NEt2⁺ (rearranged) + 2 e⁻", "eV": {"ωB97M-V": 8.28, "PBE0-D3(BJ)": 8.33, "r²SCAN-D4": 8.47, "B2GP-PLYP-D3(BJ)": 8.65}, "agreement": "They agree on its sign, and span 0.37 eV (4% of ωB97M-V's).", "of_which_eV": {"zero-point": -0.05, "spin–orbit": 0.0}, "dissociation_energy_of_Ti(NEt2)4⁺_into_these_in_ωB97M-V_eV": 1.65}, {"dissociative attachment": "e⁻ + Ti(NEt2)4 → Ti(NEt2)3 + NEt2⁻", "eV": {"ωB97M-V": 2.53, "PBE0-D3(BJ)": 2.59, "r²SCAN-D4": 2.61, "B2GP-PLYP-D3(BJ)": 2.92}, "agreement": "They agree on its sign, and span 0.39 eV (15% of ωB97M-V's).", "of_which_eV": {"zero-point": -0.25, "spin–orbit": 0.0}, "dissociation_energy_of_Ti(NEt2)4⁻_into_these_in_ωB97M-V_eV": 3.23}]}], "notes": ["Some or all of the channels that give an ion of Ti(NEt2)3 are missing here, and they may need much less than those given."]}, "structures": [{"species": "Ti(NEt2)4", "spin": "singlet", "in_ωB97X-D3(BJ)": {"parts": [{"part": "Ti", "count": 1, "Hirshfeld_charge_e": 0.48}, {"part": "NEt2", "count": 1, "distances_Å": {"Ti–N": 1.913}, "Hirshfeld_charge_e": -0.13}, {"part": "NEt2", "count": 2, "distances_Å": {"Ti–N": 1.895}, "Hirshfeld_charge_e": -0.11}, {"part": "NEt2", "count": 1, "distances_Å": {"Ti–N": 1.901}, "Hirshfeld_charge_e": -0.13}], "angles_degrees": {"N–Ti–N": [107, 108, 109, 111, 113]}, "zero_point_energy_eV": 15.224, "atoms_Å": "Ti 0.000 0.000 0.000; C 2.224 0.911 2.084; C 1.493 -0.339 2.566; N 0.370 -0.735 1.726; C -0.384 -1.846 2.298; C -1.333 -1.432 3.426; H 2.642 0.768 1.077; H 1.550 1.778 2.044; H 3.052 1.150 2.769; H 2.217 -1.178 2.643; H 1.139 -0.155 3.598; H 0.319 -2.617 2.673; H -0.965 -2.330 1.498; H -1.875 -2.305 3.826; H -0.792 -0.964 4.263; H -2.075 -0.705 3.060; C 3.445 -1.618 -0.631; C 2.063 -1.407 -1.251; N 1.530 -0.056 -1.118; C 2.249 1.005 -1.796; C 2.149 0.941 -3.321; H 3.428 -1.380 0.443; H 4.211 -0.989 -1.110; H 3.762 -2.668 -0.746; H 2.083 -1.717 -2.314; H 1.355 -2.100 -0.762; H 3.316 1.011 -1.498; H 1.840 1.964 -1.445; H 1.093 0.963 -3.638; H 2.601 0.020 -3.720; H 2.669 1.795 -3.784; C -3.755 -0.254 -0.947; C -2.659 -0.978 -0.166; N -1.364 -1.029 -0.832; C -1.301 -1.808 -2.057; C -1.390 -3.319 -1.830; H -3.440 0.773 -1.185; H -4.684 -0.204 -0.356; H -3.993 -0.766 -1.892; H -3.003 -1.998 0.098; H -2.522 -0.463 0.801; H -0.351 -1.571 -2.560; H -2.097 -1.496 -2.760; H -1.302 -3.865 -2.784; H -2.349 -3.606 -1.371; H -0.583 -3.657 -1.162; C -0.322 3.847 -1.084; C -0.958 2.460 -0.976; N -0.657 1.762 0.267; C -1.089 2.408 1.495; C -2.595 2.662 1.578; H -0.755 4.546 -0.352; H 0.762 3.799 -0.898; H -0.485 4.274 -2.087; H -0.599 1.833 -1.814; H -2.050 2.553 -1.134; H -0.553 3.366 1.643; H -0.790 1.756 2.329; H -2.936 3.379 0.814; H -3.158 1.726 1.434; H -2.863 3.077 2.562"}}, {"species": "Ti(NEt2)4⁺", "spin": "doublet", "⟨S²⟩_in_ωB97M-V": 0.76, "starts_relaxed": {"by the learned potential": 38, "by DFT": 3}, "in_ωB97X-D3(BJ)": {"parts": [{"part": "Ti", "count": 1, "Hirshfeld_charge_e": 0.49, "Hirshfeld_spin": -0.01}, {"part": "NEt2", "count": 1, "distances_Å": {"Ti–N": 2.137}, "Hirshfeld_charge_e": 0.39, "Hirshfeld_spin": 0.93}, {"part": "NEt2", "count": 2, "distances_Å": {"Ti–N": 1.86}, "Hirshfeld_charge_e": 0.04, "Hirshfeld_spin": 0.05}, {"part": "NEt2", "count": 1, "distances_Å": {"Ti–N": 1.867}, "Hirshfeld_charge_e": 0.02, "Hirshfeld_spin": 0.0}], "angles_degrees": {"N–Ti–N": [102, 103, 105, 110, 113, 121]}, "zero_point_energy_eV": 15.259, "atoms_Å": "Ti 0.000 0.000 0.000; C 2.345 0.953 2.131; C 1.711 -0.322 2.661; N 0.683 -0.893 1.817; C 0.102 -2.122 2.329; C 0.983 -3.338 2.005; H 2.855 0.778 1.174; H 1.589 1.737 1.979; H 3.086 1.320 2.856; H 2.474 -1.105 2.831; H 1.253 -0.155 3.655; H -0.885 -2.253 1.864; H -0.025 -2.038 3.421; H 0.485 -4.247 2.374; H 1.132 -3.447 0.923; H 1.967 -3.269 2.490; C 2.032 1.036 -3.279; C 2.293 1.024 -1.774; N 1.526 0.006 -1.064; C 1.955 -1.381 -1.253; C 3.320 -1.711 -0.654; H 0.964 1.204 -3.490; H 2.325 0.087 -3.753; H 2.608 1.839 -3.762; H 3.369 0.878 -1.577; H 2.042 2.003 -1.344; H 1.933 -1.650 -2.323; H 1.199 -2.035 -0.778; H 3.340 -1.499 0.426; H 4.126 -1.135 -1.130; H 3.550 -2.778 -0.798; C -3.627 -0.120 -0.807; C -2.667 -1.003 -0.015; N -1.341 -1.135 -0.633; C -1.309 -2.036 -1.789; C -1.266 -3.513 -1.406; H -3.213 0.893 -0.921; H -4.595 -0.042 -0.288; H -3.821 -0.523 -1.811; H -3.103 -2.007 0.129; H -2.546 -0.584 0.997; H -0.438 -1.782 -2.410; H -2.191 -1.842 -2.422; H -1.279 -4.145 -2.307; H -2.131 -3.800 -0.789; H -0.352 -3.753 -0.840; C 0.132 3.714 -0.410; C -0.677 2.433 -0.594; N -0.754 1.590 0.597; C -1.675 2.046 1.627; C -1.507 1.295 2.940; H -0.354 4.384 0.315; H 1.143 3.493 -0.037; H 0.220 4.263 -1.361; H -0.228 1.835 -1.422; H -1.695 2.667 -0.955; H -2.717 1.947 1.263; H -1.514 3.122 1.810; H -1.667 0.211 2.818; H -0.503 1.454 3.358; H -2.240 1.651 3.679"}}, {"species": "Ti(NEt2)4⁻", "spin": "doublet", "⟨S²⟩_in_ωB97M-V": 0.75, "starts_relaxed": {"by the learned potential": 38, "by DFT": 3}, "in_ωB97X-D3(BJ)": {"parts": [{"part": "Ti", "count": 1, "Hirshfeld_charge_e": 0.41, "Hirshfeld_spin": 0.88}, {"part": "NEt2", "count": 2, "distances_Å": {"Ti–N": 1.998}, "Hirshfeld_charge_e": -0.35, "Hirshfeld_spin": 0.03}, {"part": "NEt2", "count": 2, "distances_Å": {"Ti–N": 2.012}, "Hirshfeld_charge_e": -0.35, "Hirshfeld_spin": 0.03}], "angles_degrees": {"N–Ti–N": [104, 108, 109, 110, 116]}, "zero_point_energy_eV": 15.068, "atoms_Å": "Ti 0.000 0.000 0.000; C 0.444 1.975 -3.248; C 0.877 2.216 -1.794; N -0.095 1.831 -0.793; C -1.347 2.557 -0.843; C -1.227 4.062 -0.558; H 0.137 0.925 -3.374; H -0.409 2.613 -3.533; H 1.269 2.191 -3.950; H 1.793 1.627 -1.610; H 1.194 3.279 -1.690; H -1.876 2.434 -1.816; H -2.017 2.110 -0.089; H -0.726 4.230 0.409; H -2.223 4.538 -0.522; H -0.640 4.580 -1.335; C 4.041 0.776 0.257; C 2.711 0.851 1.023; N 1.818 -0.262 0.797; C 2.307 -1.496 1.364; C 1.201 -2.545 1.476; H 4.657 1.675 0.438; H 3.856 0.696 -0.827; H 4.635 -0.103 0.560; H 2.189 1.779 0.735; H 2.949 0.956 2.110; H 2.729 -1.318 2.382; H 3.149 -1.934 0.776; H 0.404 -2.188 2.145; H 0.741 -2.738 0.493; H 1.593 -3.500 1.866; C -2.655 -2.350 -2.069; C -1.836 -1.054 -1.961; N -0.464 -1.219 -1.532; C 0.340 -1.893 -2.521; C 1.839 -1.697 -2.313; H -3.702 -2.136 -2.348; H -2.236 -3.025 -2.834; H -2.657 -2.889 -1.108; H -1.882 -0.537 -2.950; H -2.347 -0.378 -1.252; H 0.080 -1.528 -3.545; H 0.137 -2.989 -2.552; H 2.414 -2.234 -3.088; H 2.158 -2.062 -1.327; H 2.104 -0.630 -2.360; C -3.741 -1.065 1.335; C -2.238 -1.316 1.542; N -1.401 -0.146 1.436; C -1.610 0.792 2.515; C -0.409 1.715 2.715; H -4.314 -2.009 1.386; H -3.923 -0.604 0.351; H -4.143 -0.386 2.105; H -1.900 -2.055 0.796; H -2.113 -1.808 2.539; H -1.797 0.245 3.470; H -2.517 1.425 2.363; H 0.485 1.127 2.976; H -0.601 2.451 3.515; H -0.179 2.261 1.787"}}], "run_times": ["ωB97X-D3(BJ) relaxations of a neutral species, with its vibrations, and its single points in four functionals and with spin–orbit coupling, and its ions at that structure, its Hartree–Fock orbitals and its dipole in small fields, in PySCF (61 atoms): 11,155 s on 32 vCPUs (AMD EPYC).", "search over the ions' shapes, conformers and spins, with the learned potential OrbMol-v2, 2 runs (15 to 61 atoms): 168 to 897 s each on 4 vCPUs (AMD EPYC).", "ωB97X-D3(BJ) relaxations of a cation, with its vibrations, and its single points in four functionals and with spin–orbit coupling, in PySCF (61 atoms): 20,225 s on 32 vCPUs (AMD EPYC).", "ωB97X-D3(BJ) relaxations of an anion, with its vibrations, and its single points in four functionals and with spin–orbit coupling, in PySCF (61 atoms): 29,200 s on 32 vCPUs (AMD EPYC).", "ωB97X-D3(BJ) relaxations of a neutral species, with its vibrations, and its single points in four functionals and with spin–orbit coupling, in PySCF (46 atoms): 4,266 s on 32 vCPUs (AMD EPYC).", "ωB97X-D3(BJ) relaxations of a neutral species, with its vibrations, and its single points in four functionals and with spin–orbit coupling, and its ions at that structure, its Hartree–Fock orbitals and its dipole in small fields, in PySCF (15 atoms): 705 s on 4 vCPUs (AMD EPYC).", "ωB97X-D3(BJ) relaxations of a cation, with its vibrations, and its single points in four functionals and with spin–orbit coupling, in PySCF (15 atoms): 371 s on 4 vCPUs (AMD EPYC).", "ωB97X-D3(BJ) relaxations of an anion, with its vibrations, and its single points in four functionals and with spin–orbit coupling, in PySCF (15 atoms): 432 s on 4 vCPUs (AMD EPYC)."]}